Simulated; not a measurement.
{"series": "on β-Si₃N₄(0001) with 6.0 NH₂ and 6.0 NH per nm²: first a precursor of Si binds at N–H and loses H as H₂; and in this step NH₃ replaces the grafted group's H with NH₂, releasing H₂", "what_changes": "the rest of the precursor", "about": "These values are gathered from the members' own records, and the series may have further members that aren't given here. A pair of members is compared in the methods that have both. The methods disagree on it if two put it in opposite orders, each by more than any stated margin, and it's otherwise too close to tell if one is within that margin. Signs are counted likewise. A percentage is null where the mean size is within the margin. Agreement between methods doesn't show that they're right.", "quantities": [{"quantity": "the barrier from the lowest earlier minimum on the surface to the saddle, in eV", "methods_and_checks": [{"for": ["SiH₂Me₂"], "about": "Plane-wave PAW DFT on slabs in VASP 6.6.1, with no zero-point terms. A learned potential proposed the structures, r²SCAN+rVV10 converged them, and any other method is a single point on those. This sort of step missed our check against measurements. Against 4 measured apparent activation energies, of silanes with silica's OH and of water with Al–CH₃, with zero-point terms added, r²SCAN+rVV10 was off by 0.27 eV on average (31% of their mean size), and too low in 2. On the same structures the error was 0.26 eV (30%) in HSE06-D3(BJ), 0.28 eV (33%) in rev-vdW-DF2, 0.48 eV (56%) in RPBE. Of 5 differences over 0.3 eV between those cases, r²SCAN+rVV10 had the right sign in 3, and was off by 0.45 eV (55%) on average. One reference was measured in supercritical CO₂, and one is our slope through two measured rates. No barrier of a metal precursor, or on a nitride, was checked. As a rough test of energies, one molecule's ligand exchanges in r²SCAN+rVV10 released this share of a whole cycle's measured heat, which includes the film's condensation: 72% for Al₂O₃. These checks, and any counts of repeated searches, are from calculations in our DFT code, another code. On our DFT code's structures for 81 cases, VASP's barriers and energies differed from that code's by a mean 0.016 eV in r²SCAN+rVV10 (1.4% of their mean size), by 0.009 eV or less in HSE06-D3(BJ) and RPBE (under 1%), and by 0.031 eV in rev-vdW-DF2 (3%). In the 38 quickest of 64 cases that were repeated whole, r²SCAN+rVV10's values differed by a median 0.013 eV (1%). But three of those searches ended with another path or site, and had values up to fourfold, or 1.5 eV, apart. RPBE has no dispersion term, so can put a state that dispersion binds, as it does a large adsorbed molecule, far too high. The methods' agreement is therefore also counted without it."}, {"for": ["SiH₃Me"], "about": "Plane-wave PAW DFT on slabs in VASP 6.6.1, with no zero-point terms. A learned potential proposed the structures, r²SCAN+rVV10 converged them, and any other method is a single point on those. This sort of step missed our check against measurements. Against 4 measured apparent activation energies, of silanes with silica's OH and of water with Al–CH₃, with zero-point terms added, r²SCAN+rVV10 was off by 0.27 eV on average (31% of their mean size), and too low in 2. On the same structures the error was 0.26 eV (30%) in HSE06-D3(BJ), 0.28 eV (33%) in rev-vdW-DF2, 0.48 eV (56%) in RPBE. Of 5 differences over 0.3 eV between those cases, r²SCAN+rVV10 had the right sign in 3, and was off by 0.45 eV (55%) on average. One reference was measured in supercritical CO₂, and one is our slope through two measured rates. No barrier of a metal precursor, or on a nitride, was checked. As a rough test of energies, one molecule's ligand exchanges in r²SCAN+rVV10 released this share of a whole cycle's measured heat, which includes the film's condensation: 72% for Al₂O₃. These checks, and any counts of repeated searches, are from calculations in our DFT code, another code. On our DFT code's structures for 81 cases, VASP's barriers and energies differed from that code's by a mean 0.016 eV in r²SCAN+rVV10 (1.4% of their mean size), by 0.009 eV or less in HSE06-D3(BJ) and RPBE (under 1%), and by 0.031 eV in rev-vdW-DF2 (3%). In the 38 quickest of 64 cases that were repeated whole, r²SCAN+rVV10's values differed by a median 0.013 eV (1%). But three of those searches ended with another path or site, and had values up to fourfold, or 1.5 eV, apart. RPBE has no dispersion term, so can put a state that dispersion binds, as it does a large adsorbed molecule, far too high. The methods' agreement is therefore also counted without it. A value “on a cluster” is a hybrid's on the slab, corrected to the named method on a cluster that is cut from it, and so isn't independent of that hybrid's."}], "members": [{"member": "SiH₂Me₂", "note": "Its own record lists a doubt.", "r²SCAN+rVV10": 1.66, "HSE06-D3(BJ)": 1.68, "rev-vdW-DF2": 1.63, "RPBE": 1.93}, {"member": "SiH₃Me", "r²SCAN+rVV10": 1.57, "CCSD(T) on a cluster": 1.75, "HSE06-D3(BJ)": 1.61, "rev-vdW-DF2": 1.5, "RPBE": 1.65, "ωB97M-V on a cluster": 1.69}], "agreement": {"margin": 0.03, "all methods but RPBE and CCSD(T) on a cluster and ωB97M-V on a cluster": {"on_each_member's_sign": {"agree": 2, "disagree": 0}, "on_each_pair's_order": {"agree": 1, "disagree": 0}}, "all methods": {"on_each_member's_sign": {"agree": 2, "disagree": 0}, "on_each_pair's_order": {"agree": 1, "disagree": 0}}, "HSE06-D3(BJ) against r²SCAN+rVV10": {"on_each_member's_sign": {"agree": 2, "disagree": 0}, "on_each_pair's_order": {"agree": 1, "disagree": 0}, "mean_difference": 0.03, "mean_absolute_difference_as_percent_of_the_mean_size": 1.9, "mean_absolute_difference_in_changes_between_members_as_percent_of_their_mean_size": 22.2}, "rev-vdW-DF2 against r²SCAN+rVV10": {"on_each_member's_sign": {"agree": 2, "disagree": 0}, "on_each_pair's_order": {"agree": 1, "disagree": 0}, "mean_difference": -0.05, "mean_absolute_difference_as_percent_of_the_mean_size": 3.1, "mean_absolute_difference_in_changes_between_members_as_percent_of_their_mean_size": 44.4}, "RPBE against r²SCAN+rVV10": {"on_each_member's_sign": {"agree": 2, "disagree": 0}, "on_each_pair's_order": {"agree": 1, "disagree": 0}, "mean_difference": 0.175, "mean_absolute_difference_as_percent_of_the_mean_size": 10.8, "mean_absolute_difference_in_changes_between_members_as_percent_of_their_mean_size": 211.1}}}, {"quantity": "the largest rise on the whole way from the reactants to the products, any desorption included, in eV", "methods_and_checks": [{"for": ["SiH₂Me₂"], "about": "Plane-wave PAW DFT on slabs in VASP 6.6.1, with no zero-point terms. A learned potential proposed the structures, r²SCAN+rVV10 converged them, and any other method is a single point on those. This sort of step missed our check against measurements. Against 4 measured apparent activation energies, of silanes with silica's OH and of water with Al–CH₃, with zero-point terms added, r²SCAN+rVV10 was off by 0.27 eV on average (31% of their mean size), and too low in 2. On the same structures the error was 0.26 eV (30%) in HSE06-D3(BJ), 0.28 eV (33%) in rev-vdW-DF2, 0.48 eV (56%) in RPBE. Of 5 differences over 0.3 eV between those cases, r²SCAN+rVV10 had the right sign in 3, and was off by 0.45 eV (55%) on average. One reference was measured in supercritical CO₂, and one is our slope through two measured rates. No barrier of a metal precursor, or on a nitride, was checked. As a rough test of energies, one molecule's ligand exchanges in r²SCAN+rVV10 released this share of a whole cycle's measured heat, which includes the film's condensation: 72% for Al₂O₃. These checks, and any counts of repeated searches, are from calculations in our DFT code, another code. On our DFT code's structures for 81 cases, VASP's barriers and energies differed from that code's by a mean 0.016 eV in r²SCAN+rVV10 (1.4% of their mean size), by 0.009 eV or less in HSE06-D3(BJ) and RPBE (under 1%), and by 0.031 eV in rev-vdW-DF2 (3%). In the 38 quickest of 64 cases that were repeated whole, r²SCAN+rVV10's values differed by a median 0.013 eV (1%). But three of those searches ended with another path or site, and had values up to fourfold, or 1.5 eV, apart. RPBE has no dispersion term, so can put a state that dispersion binds, as it does a large adsorbed molecule, far too high. The methods' agreement is therefore also counted without it."}, {"for": ["SiH₃Me"], "about": "Plane-wave PAW DFT on slabs in VASP 6.6.1, with no zero-point terms. A learned potential proposed the structures, r²SCAN+rVV10 converged them, and any other method is a single point on those. This sort of step missed our check against measurements. Against 4 measured apparent activation energies, of silanes with silica's OH and of water with Al–CH₃, with zero-point terms added, r²SCAN+rVV10 was off by 0.27 eV on average (31% of their mean size), and too low in 2. On the same structures the error was 0.26 eV (30%) in HSE06-D3(BJ), 0.28 eV (33%) in rev-vdW-DF2, 0.48 eV (56%) in RPBE. Of 5 differences over 0.3 eV between those cases, r²SCAN+rVV10 had the right sign in 3, and was off by 0.45 eV (55%) on average. One reference was measured in supercritical CO₂, and one is our slope through two measured rates. No barrier of a metal precursor, or on a nitride, was checked. As a rough test of energies, one molecule's ligand exchanges in r²SCAN+rVV10 released this share of a whole cycle's measured heat, which includes the film's condensation: 72% for Al₂O₃. These checks, and any counts of repeated searches, are from calculations in our DFT code, another code. On our DFT code's structures for 81 cases, VASP's barriers and energies differed from that code's by a mean 0.016 eV in r²SCAN+rVV10 (1.4% of their mean size), by 0.009 eV or less in HSE06-D3(BJ) and RPBE (under 1%), and by 0.031 eV in rev-vdW-DF2 (3%). In the 38 quickest of 64 cases that were repeated whole, r²SCAN+rVV10's values differed by a median 0.013 eV (1%). But three of those searches ended with another path or site, and had values up to fourfold, or 1.5 eV, apart. RPBE has no dispersion term, so can put a state that dispersion binds, as it does a large adsorbed molecule, far too high. The methods' agreement is therefore also counted without it. A value “on a cluster” is a hybrid's on the slab, corrected to the named method on a cluster that is cut from it, and so isn't independent of that hybrid's."}], "members": [{"member": "SiH₂Me₂", "note": "Its own record lists a doubt.", "r²SCAN+rVV10": 1.66, "HSE06-D3(BJ)": 1.68, "rev-vdW-DF2": 1.63, "RPBE": 1.93}, {"member": "SiH₃Me", "r²SCAN+rVV10": 1.57, "CCSD(T) on a cluster": 1.75, "HSE06-D3(BJ)": 1.61, "rev-vdW-DF2": 1.5, "RPBE": 1.75, "ωB97M-V on a cluster": 1.69}], "agreement": {"margin": 0.03, "all methods but RPBE and CCSD(T) on a cluster and ωB97M-V on a cluster": {"on_each_member's_sign": {"agree": 2, "disagree": 0}, "on_each_pair's_order": {"agree": 1, "disagree": 0}}, "all methods": {"on_each_member's_sign": {"agree": 2, "disagree": 0}, "on_each_pair's_order": {"agree": 1, "disagree": 0}}, "HSE06-D3(BJ) against r²SCAN+rVV10": {"on_each_member's_sign": {"agree": 2, "disagree": 0}, "on_each_pair's_order": {"agree": 1, "disagree": 0}, "mean_difference": 0.03, "mean_absolute_difference_as_percent_of_the_mean_size": 1.9, "mean_absolute_difference_in_changes_between_members_as_percent_of_their_mean_size": 22.2}, "rev-vdW-DF2 against r²SCAN+rVV10": {"on_each_member's_sign": {"agree": 2, "disagree": 0}, "on_each_pair's_order": {"agree": 1, "disagree": 0}, "mean_difference": -0.05, "mean_absolute_difference_as_percent_of_the_mean_size": 3.1, "mean_absolute_difference_in_changes_between_members_as_percent_of_their_mean_size": 44.4}, "RPBE against r²SCAN+rVV10": {"on_each_member's_sign": {"agree": 2, "disagree": 0}, "on_each_pair's_order": {"agree": 1, "disagree": 0}, "mean_difference": 0.225, "mean_absolute_difference_as_percent_of_the_mean_size": 13.9, "mean_absolute_difference_in_changes_between_members_as_percent_of_their_mean_size": 100.0}}}, {"quantity": "the saddle's energy from the gas, in eV", "methods_and_checks": [{"for": ["SiH₂Me₂"], "about": "Plane-wave PAW DFT on slabs in VASP 6.6.1, with no zero-point terms. A learned potential proposed the structures, r²SCAN+rVV10 converged them, and any other method is a single point on those. This sort of step missed our check against measurements. Against 4 measured apparent activation energies, of silanes with silica's OH and of water with Al–CH₃, with zero-point terms added, r²SCAN+rVV10 was off by 0.27 eV on average (31% of their mean size), and too low in 2. On the same structures the error was 0.26 eV (30%) in HSE06-D3(BJ), 0.28 eV (33%) in rev-vdW-DF2, 0.48 eV (56%) in RPBE. Of 5 differences over 0.3 eV between those cases, r²SCAN+rVV10 had the right sign in 3, and was off by 0.45 eV (55%) on average. One reference was measured in supercritical CO₂, and one is our slope through two measured rates. No barrier of a metal precursor, or on a nitride, was checked. As a rough test of energies, one molecule's ligand exchanges in r²SCAN+rVV10 released this share of a whole cycle's measured heat, which includes the film's condensation: 72% for Al₂O₃. These checks, and any counts of repeated searches, are from calculations in our DFT code, another code. On our DFT code's structures for 81 cases, VASP's barriers and energies differed from that code's by a mean 0.016 eV in r²SCAN+rVV10 (1.4% of their mean size), by 0.009 eV or less in HSE06-D3(BJ) and RPBE (under 1%), and by 0.031 eV in rev-vdW-DF2 (3%). In the 38 quickest of 64 cases that were repeated whole, r²SCAN+rVV10's values differed by a median 0.013 eV (1%). But three of those searches ended with another path or site, and had values up to fourfold, or 1.5 eV, apart. RPBE has no dispersion term, so can put a state that dispersion binds, as it does a large adsorbed molecule, far too high. The methods' agreement is therefore also counted without it."}, {"for": ["SiH₃Me"], "about": "Plane-wave PAW DFT on slabs in VASP 6.6.1, with no zero-point terms. A learned potential proposed the structures, r²SCAN+rVV10 converged them, and any other method is a single point on those. This sort of step missed our check against measurements. Against 4 measured apparent activation energies, of silanes with silica's OH and of water with Al–CH₃, with zero-point terms added, r²SCAN+rVV10 was off by 0.27 eV on average (31% of their mean size), and too low in 2. On the same structures the error was 0.26 eV (30%) in HSE06-D3(BJ), 0.28 eV (33%) in rev-vdW-DF2, 0.48 eV (56%) in RPBE. Of 5 differences over 0.3 eV between those cases, r²SCAN+rVV10 had the right sign in 3, and was off by 0.45 eV (55%) on average. One reference was measured in supercritical CO₂, and one is our slope through two measured rates. No barrier of a metal precursor, or on a nitride, was checked. As a rough test of energies, one molecule's ligand exchanges in r²SCAN+rVV10 released this share of a whole cycle's measured heat, which includes the film's condensation: 72% for Al₂O₃. These checks, and any counts of repeated searches, are from calculations in our DFT code, another code. On our DFT code's structures for 81 cases, VASP's barriers and energies differed from that code's by a mean 0.016 eV in r²SCAN+rVV10 (1.4% of their mean size), by 0.009 eV or less in HSE06-D3(BJ) and RPBE (under 1%), and by 0.031 eV in rev-vdW-DF2 (3%). In the 38 quickest of 64 cases that were repeated whole, r²SCAN+rVV10's values differed by a median 0.013 eV (1%). But three of those searches ended with another path or site, and had values up to fourfold, or 1.5 eV, apart. RPBE has no dispersion term, so can put a state that dispersion binds, as it does a large adsorbed molecule, far too high. The methods' agreement is therefore also counted without it. A value “on a cluster” is a hybrid's on the slab, corrected to the named method on a cluster that is cut from it, and so isn't independent of that hybrid's."}], "members": [{"member": "SiH₂Me₂", "note": "Its own record lists a doubt.", "r²SCAN+rVV10": 1.37, "HSE06-D3(BJ)": 1.39, "rev-vdW-DF2": 1.36, "RPBE": 1.95}, {"member": "SiH₃Me", "r²SCAN+rVV10": 1.25, "CCSD(T) on a cluster": 1.46, "HSE06-D3(BJ)": 1.3, "rev-vdW-DF2": 1.24, "RPBE": 1.75, "ωB97M-V on a cluster": 1.39}], "agreement": {"margin": 0.03, "all methods but RPBE and CCSD(T) on a cluster and ωB97M-V on a cluster": {"on_each_member's_sign": {"agree": 2, "disagree": 0}, "on_each_pair's_order": {"agree": 1, "disagree": 0}}, "all methods": {"on_each_member's_sign": {"agree": 2, "disagree": 0}, "on_each_pair's_order": {"agree": 1, "disagree": 0}}, "HSE06-D3(BJ) against r²SCAN+rVV10": {"on_each_member's_sign": {"agree": 2, "disagree": 0}, "on_each_pair's_order": {"agree": 1, "disagree": 0}, "mean_difference": 0.035, "mean_absolute_difference_as_percent_of_the_mean_size": 2.7, "mean_absolute_difference_in_changes_between_members_as_percent_of_their_mean_size": 25.0}, "rev-vdW-DF2 against r²SCAN+rVV10": {"on_each_member's_sign": {"agree": 2, "disagree": 0}, "on_each_pair's_order": {"agree": 1, "disagree": 0}, "mean_difference": -0.01, "mean_absolute_difference_as_percent_of_the_mean_size": 0.8, "mean_absolute_difference_in_changes_between_members_as_percent_of_their_mean_size": 0.0}, "RPBE against r²SCAN+rVV10": {"on_each_member's_sign": {"agree": 2, "disagree": 0}, "on_each_pair's_order": {"agree": 1, "disagree": 0}, "mean_difference": 0.54, "mean_absolute_difference_as_percent_of_the_mean_size": 41.2, "mean_absolute_difference_in_changes_between_members_as_percent_of_their_mean_size": 66.7}}}, {"quantity": "the adsorption energy, in eV", "methods_and_checks": [{"for": ["SiH₂Me₂"], "about": "Plane-wave PAW DFT on slabs in VASP 6.6.1, with no zero-point terms. A learned potential proposed the structures, r²SCAN+rVV10 converged them, and any other method is a single point on those. This sort of step missed our check against measurements. Against 4 measured apparent activation energies, of silanes with silica's OH and of water with Al–CH₃, with zero-point terms added, r²SCAN+rVV10 was off by 0.27 eV on average (31% of their mean size), and too low in 2. On the same structures the error was 0.26 eV (30%) in HSE06-D3(BJ), 0.28 eV (33%) in rev-vdW-DF2, 0.48 eV (56%) in RPBE. Of 5 differences over 0.3 eV between those cases, r²SCAN+rVV10 had the right sign in 3, and was off by 0.45 eV (55%) on average. One reference was measured in supercritical CO₂, and one is our slope through two measured rates. No barrier of a metal precursor, or on a nitride, was checked. As a rough test of energies, one molecule's ligand exchanges in r²SCAN+rVV10 released this share of a whole cycle's measured heat, which includes the film's condensation: 72% for Al₂O₃. These checks, and any counts of repeated searches, are from calculations in our DFT code, another code. On our DFT code's structures for 81 cases, VASP's barriers and energies differed from that code's by a mean 0.016 eV in r²SCAN+rVV10 (1.4% of their mean size), by 0.009 eV or less in HSE06-D3(BJ) and RPBE (under 1%), and by 0.031 eV in rev-vdW-DF2 (3%). In the 38 quickest of 64 cases that were repeated whole, r²SCAN+rVV10's values differed by a median 0.013 eV (1%). But three of those searches ended with another path or site, and had values up to fourfold, or 1.5 eV, apart. RPBE has no dispersion term, so can put a state that dispersion binds, as it does a large adsorbed molecule, far too high. The methods' agreement is therefore also counted without it."}, {"for": ["SiH₃Me"], "about": "Plane-wave PAW DFT on slabs in VASP 6.6.1, with no zero-point terms. A learned potential proposed the structures, r²SCAN+rVV10 converged them, and any other method is a single point on those. This sort of step missed our check against measurements. Against 4 measured apparent activation energies, of silanes with silica's OH and of water with Al–CH₃, with zero-point terms added, r²SCAN+rVV10 was off by 0.27 eV on average (31% of their mean size), and too low in 2. On the same structures the error was 0.26 eV (30%) in HSE06-D3(BJ), 0.28 eV (33%) in rev-vdW-DF2, 0.48 eV (56%) in RPBE. Of 5 differences over 0.3 eV between those cases, r²SCAN+rVV10 had the right sign in 3, and was off by 0.45 eV (55%) on average. One reference was measured in supercritical CO₂, and one is our slope through two measured rates. No barrier of a metal precursor, or on a nitride, was checked. As a rough test of energies, one molecule's ligand exchanges in r²SCAN+rVV10 released this share of a whole cycle's measured heat, which includes the film's condensation: 72% for Al₂O₃. These checks, and any counts of repeated searches, are from calculations in our DFT code, another code. On our DFT code's structures for 81 cases, VASP's barriers and energies differed from that code's by a mean 0.016 eV in r²SCAN+rVV10 (1.4% of their mean size), by 0.009 eV or less in HSE06-D3(BJ) and RPBE (under 1%), and by 0.031 eV in rev-vdW-DF2 (3%). In the 38 quickest of 64 cases that were repeated whole, r²SCAN+rVV10's values differed by a median 0.013 eV (1%). But three of those searches ended with another path or site, and had values up to fourfold, or 1.5 eV, apart. RPBE has no dispersion term, so can put a state that dispersion binds, as it does a large adsorbed molecule, far too high. The methods' agreement is therefore also counted without it. A value “on a cluster” is a hybrid's on the slab, corrected to the named method on a cluster that is cut from it, and so isn't independent of that hybrid's."}], "members": [{"member": "SiH₂Me₂", "note": "Its own record lists a doubt.", "r²SCAN+rVV10": -0.29, "HSE06-D3(BJ)": -0.29, "rev-vdW-DF2": -0.27, "RPBE": 0.01}, {"member": "SiH₃Me", "r²SCAN+rVV10": -0.32, "CCSD(T) on a cluster": -0.29, "HSE06-D3(BJ)": -0.3, "rev-vdW-DF2": -0.26, "RPBE": 0.1, "ωB97M-V on a cluster": -0.29}], "agreement": {"margin": 0.03, "all methods but RPBE and CCSD(T) on a cluster and ωB97M-V on a cluster": {"on_each_member's_sign": {"agree": 2, "disagree": 0}, "on_each_pair's_order": {"agree": 0, "disagree": 0, "too_close_to_tell": 1}}, "all methods": {"on_each_member's_sign": {"agree": 0, "disagree": 1, "too_close_to_tell": 1}, "on_each_pair's_order": {"agree": 0, "disagree": 0, "too_close_to_tell": 1}}, "HSE06-D3(BJ) against r²SCAN+rVV10": {"on_each_member's_sign": {"agree": 2, "disagree": 0}, "on_each_pair's_order": {"agree": 0, "disagree": 0, "too_close_to_tell": 1}, "mean_difference": 0.01, "mean_absolute_difference_as_percent_of_the_mean_size": 3.3, "mean_absolute_difference_in_changes_between_members_as_percent_of_their_mean_size": 66.7}, "rev-vdW-DF2 against r²SCAN+rVV10": {"on_each_member's_sign": {"agree": 2, "disagree": 0}, "on_each_pair's_order": {"agree": 0, "disagree": 0, "too_close_to_tell": 1}, "mean_difference": 0.04, "mean_absolute_difference_as_percent_of_the_mean_size": 13.1, "mean_absolute_difference_in_changes_between_members_as_percent_of_their_mean_size": 133.3}, "RPBE against r²SCAN+rVV10": {"on_each_member's_sign": {"agree": 0, "disagree": 1, "too_close_to_tell": 1}, "on_each_pair's_order": {"agree": 0, "disagree": 0, "too_close_to_tell": 1}, "mean_difference": 0.36, "mean_absolute_difference_as_percent_of_the_mean_size": 118.0, "mean_absolute_difference_in_changes_between_members_as_percent_of_their_mean_size": 400.0}}}, {"quantity": "the reaction energy, in eV", "methods_and_checks": [{"for": ["SiH₂Me₂"], "about": "Plane-wave PAW DFT on slabs in VASP 6.6.1, with no zero-point terms. A learned potential proposed the structures, r²SCAN+rVV10 converged them, and any other method is a single point on those. This sort of step missed our check against measurements. Against 4 measured apparent activation energies, of silanes with silica's OH and of water with Al–CH₃, with zero-point terms added, r²SCAN+rVV10 was off by 0.27 eV on average (31% of their mean size), and too low in 2. On the same structures the error was 0.26 eV (30%) in HSE06-D3(BJ), 0.28 eV (33%) in rev-vdW-DF2, 0.48 eV (56%) in RPBE. Of 5 differences over 0.3 eV between those cases, r²SCAN+rVV10 had the right sign in 3, and was off by 0.45 eV (55%) on average. One reference was measured in supercritical CO₂, and one is our slope through two measured rates. No barrier of a metal precursor, or on a nitride, was checked. As a rough test of energies, one molecule's ligand exchanges in r²SCAN+rVV10 released this share of a whole cycle's measured heat, which includes the film's condensation: 72% for Al₂O₃. These checks, and any counts of repeated searches, are from calculations in our DFT code, another code. On our DFT code's structures for 81 cases, VASP's barriers and energies differed from that code's by a mean 0.016 eV in r²SCAN+rVV10 (1.4% of their mean size), by 0.009 eV or less in HSE06-D3(BJ) and RPBE (under 1%), and by 0.031 eV in rev-vdW-DF2 (3%). In the 38 quickest of 64 cases that were repeated whole, r²SCAN+rVV10's values differed by a median 0.013 eV (1%). But three of those searches ended with another path or site, and had values up to fourfold, or 1.5 eV, apart. RPBE has no dispersion term, so can put a state that dispersion binds, as it does a large adsorbed molecule, far too high. The methods' agreement is therefore also counted without it."}, {"for": ["SiH₃Me"], "about": "Plane-wave PAW DFT on slabs in VASP 6.6.1, with no zero-point terms. A learned potential proposed the structures, r²SCAN+rVV10 converged them, and any other method is a single point on those. This sort of step missed our check against measurements. Against 4 measured apparent activation energies, of silanes with silica's OH and of water with Al–CH₃, with zero-point terms added, r²SCAN+rVV10 was off by 0.27 eV on average (31% of their mean size), and too low in 2. On the same structures the error was 0.26 eV (30%) in HSE06-D3(BJ), 0.28 eV (33%) in rev-vdW-DF2, 0.48 eV (56%) in RPBE. Of 5 differences over 0.3 eV between those cases, r²SCAN+rVV10 had the right sign in 3, and was off by 0.45 eV (55%) on average. One reference was measured in supercritical CO₂, and one is our slope through two measured rates. No barrier of a metal precursor, or on a nitride, was checked. As a rough test of energies, one molecule's ligand exchanges in r²SCAN+rVV10 released this share of a whole cycle's measured heat, which includes the film's condensation: 72% for Al₂O₃. These checks, and any counts of repeated searches, are from calculations in our DFT code, another code. On our DFT code's structures for 81 cases, VASP's barriers and energies differed from that code's by a mean 0.016 eV in r²SCAN+rVV10 (1.4% of their mean size), by 0.009 eV or less in HSE06-D3(BJ) and RPBE (under 1%), and by 0.031 eV in rev-vdW-DF2 (3%). In the 38 quickest of 64 cases that were repeated whole, r²SCAN+rVV10's values differed by a median 0.013 eV (1%). But three of those searches ended with another path or site, and had values up to fourfold, or 1.5 eV, apart. RPBE has no dispersion term, so can put a state that dispersion binds, as it does a large adsorbed molecule, far too high. The methods' agreement is therefore also counted without it. A value “on a cluster” is a hybrid's on the slab, corrected to the named method on a cluster that is cut from it, and so isn't independent of that hybrid's."}], "members": [{"member": "SiH₂Me₂", "note": "Its own record lists a doubt.", "r²SCAN+rVV10": -0.48, "HSE06-D3(BJ)": -0.38, "rev-vdW-DF2": -0.44, "RPBE": -0.15}, {"member": "SiH₃Me", "r²SCAN+rVV10": -0.55, "HSE06-D3(BJ)": -0.46, "rev-vdW-DF2": -0.52, "RPBE": -0.25}], "agreement": {"margin": 0.03, "all methods but RPBE": {"on_each_member's_sign": {"agree": 2, "disagree": 0}, "on_each_pair's_order": {"agree": 1, "disagree": 0}}, "all methods": {"on_each_member's_sign": {"agree": 2, "disagree": 0}, "on_each_pair's_order": {"agree": 1, "disagree": 0}}, "HSE06-D3(BJ) against r²SCAN+rVV10": {"on_each_member's_sign": {"agree": 2, "disagree": 0}, "on_each_pair's_order": {"agree": 1, "disagree": 0}, "mean_difference": 0.095, "mean_absolute_difference_as_percent_of_the_mean_size": 18.4, "mean_absolute_difference_in_changes_between_members_as_percent_of_their_mean_size": 14.3}, "rev-vdW-DF2 against r²SCAN+rVV10": {"on_each_member's_sign": {"agree": 2, "disagree": 0}, "on_each_pair's_order": {"agree": 1, "disagree": 0}, "mean_difference": 0.035, "mean_absolute_difference_as_percent_of_the_mean_size": 6.8, "mean_absolute_difference_in_changes_between_members_as_percent_of_their_mean_size": 14.3}, "RPBE against r²SCAN+rVV10": {"on_each_member's_sign": {"agree": 2, "disagree": 0}, "on_each_pair's_order": {"agree": 1, "disagree": 0}, "mean_difference": 0.315, "mean_absolute_difference_as_percent_of_the_mean_size": 61.2, "mean_absolute_difference_in_changes_between_members_as_percent_of_their_mean_size": 42.9}}}]}